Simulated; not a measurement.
{"formula": "V3O4F2", "space_group": "C2/m", "property": "effective masses", "method": {"name": "r²SCAN+U without spin–orbit coupling or phonons, as the bare bands' conductivity masses, averaged over each edge's carriers at 300 K", "program": "The DFT code and BoltzTraP2 26.3.1"}, "notes": ["A carrier's mass is the harmonic mean over directions.", "The distance to the next band is the least at one k-point, among the states within 0.1 eV of the edge.", "A density-of-states mass is that of one band with both spins which would hold as many carriers.", "The moments are held in their order, which a real crystal may have lost at 300 K. Another order, even of nearly the same energy, can halve or double a heavy mass.", "These masses can depend strongly on the U, and with the same U two codes differed by a quarter in one of our tests. Real carriers in such a crystal may hop as small polarons, which are left out.", "Coordinates of k are in the reciprocal axes of the conventional cell.", "The remaining notes are on the crystal's structure and ground state.", "In our tests on oxides, the gap in r²SCAN with a U missed measured ones by 0.5 eV on average, and was about as often too wide as too narrow.", "r²SCAN+U can choose the wrong magnetic order, or give one to a crystal that really has none."], "caution": "Some of these results are doubtful; see the notes after them.", "values": {"electron_mass_mₑ": 3.8, "electron_masses_by_direction_mₑ": {"at 4° from [101]": 2.5, "along b": 3.2, "at 11° from [10−1]": 12}, "electron_density_of_states_mass_mₑ": 4.4, "effective_density_of_conduction_states_at_300_K_per_cm3": 2.3e+20, "conduction_bottom_at": "near k = (0, 0.4, 0)", "distance_to_the_next_conduction_band_of_its_spin_eV": 0.05, "distance_to_the_conduction_bottom_of_the_other_spin_eV": 0.43, "hole_mass_mₑ": 2.4, "hole_masses_by_direction_mₑ": {"along b": 1.0, "at 5° from c": 4.7, "at 5° from the normal to the bc plane": 17}, "hole_density_of_states_mass_mₑ": 3.4, "effective_density_of_valence_states_at_300_K_per_cm3": 1.6e+20, "valence_top_at": "zone-boundary point k = (0.5, 0.5, −0.5)", "distance_to_the_next_valence_band_of_its_spin_eV": 0.01, "distance_to_the_valence_top_of_the_other_spin_eV": 0.41}, "structure": {"cell": {"a": 6.848, "b": 6.323, "c": 8.885, "beta": 90.25}, "sites": [["V", "2a", 0, 0, 0], ["V", "2d", 0, 0.5, 0.5], ["V", "4i", 0.0001, 0, 0.3251], ["V", "4i", 0.452, 0, 0.1653], ["O", "4g", 0, 0.3072, 0], ["O", "4i", 0.1981, 0, 0.165], ["O", "8j", 0.0039, 0.3021, 0.6693], ["F", "4i", 0.1952, 0, 0.4994], ["F", "4i", 0.2041, 0, 0.8358]], "relaxed_in": "r²SCAN+U (U = 1 eV on V)", "starting_structure": "a calculated one from the Materials Project"}, "ground_state": {"method": "r²SCAN+U", "program": "dft", "energy_above_hull_meV_per_atom": 26, "magnetic_order": "ferrimagnetic", "kind_of_order_is_decided_in_this_method": false}, "notes_on_the_results": {"notes": ["HSE06 puts the valence top at zone-boundary point k = (0, 0, 0.5), so the holes' masses may differ from these.", "The gap of these bands, 0.63 eV, is well under HSE06's, 1.86, but HSE06 can overstate the gaps of such compounds, so either may be the nearer.", "The remaining notes are on the crystal's structure and ground state.", "Another structure of this formula, one from the Materials Project in space group Pmn2_1, lies 25 meV per atom below the crystal.", "The magnetic order is undecided, since the lowest states are too close to rank with confidence.", "The gap depends on the order: in r²SCAN+U and on the same k-points, another state, with a net moment of 5.0 μB per formula unit, has a gap that is 0.06 eV narrower."], "on_the_method": {"known_error": "We have no test on magnets or on bands as narrow as its electrons', whose masses depend strongly on the functional and the U, and whose real carriers often hop as small polarons."}}, "run_times": {"this_property": ["r²SCAN+U single point with band energies, 6 runs (18 atoms, 192 k-points, spin-polarised): from 7 s (bands at 1 k-point) to 34 s (bands at 86 k-points) on 16 vCPUs, summing to 2.1 min.", "BoltzTraP2, band interpolation and Boltzmann transport (18 atoms, 9 bands, 610 irreducible k-points): 11 s on 4 vCPUs (AMD EPYC).", "Together these used 34 vCPU-minutes."]}}